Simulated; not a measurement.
{"formula": "CsTcBr6", "space_group": "C2/m", "property": "magnetic ground state among collinear orders", "method": {"name": "r²SCAN+rVV10", "program": "dft", "known_error": "On oxides and halides that come out as metals without a U in our tests, it told rightly whether a magnet has a net moment or is an antiferromagnet in 25 of 44, and gave moments to 32 of 38 that have no magnetic order. Its competing phases and elements may have used any of our builds. Put on one zero, their energies agreed within 0.13 meV per atom in nine of ten, but about one magnetic run in fifty ended in another state."}, "notes": ["The moments are spins alone, and a site's is that within a sphere whose radius is about 0.4 of its atom's shortest bond. That holds only a third to three quarters of a 4d or 5d ion's spin.", "A label such as Br1 counts that element's sites, in the structure's order.", "The polarisation is averaged over about 0.1 eV.", "Without a U, r²SCAN+rVV10 can turn an insulating oxide or halide with moments into a metal.", "r²SCAN+rVV10 can give a metal moments that are too large, or that the real one lacks, and can choose the wrong order."], "caution": "Some of these results are doubtful; see the notes after them.", "values": {"magnetic_order": "ferromagnetic", "kind_of_order_is_decided_in_this_method": true, "net_moment_μB_per_formula_unit": 2.31, "magnetisation_T": 0.099, "site_moments_μB": {"Tc": 1.93, "Br1": -0.11, "Br2": 0.04}, "spin_polarisation_at_fermi_level_percent": 45, "list_of_orders": [{"order": "parallel spins", "energy_meV_per_magnetic_atom": 0}, {"order": "spins opposed in none of the Tc–Tc pairs at 6.46 Å and all at 7.99 Å", "energy_meV_per_magnetic_atom": 6.9}, {"order": "spins opposed in 1/4 of the Tc–Tc pairs at 6.46 Å and 1/4 at 7.99 Å", "energy_meV_per_magnetic_atom": 21}, {"order": "spins opposed in half of the Tc–Tc pairs at 6.46 Å and half at 7.99 Å", "energy_meV_per_magnetic_atom": 29}, {"order": "spins opposed in all of the Tc–Tc pairs at 6.46 Å and none at 7.99 Å", "energy_meV_per_magnetic_atom": 66}]}, "structure": {"cell": {"a": 10.857, "b": 6.996, "c": 8.914, "beta": 126.31}, "sites": [["Cs", "2a", 0, 0, 0], ["Tc", "2d", 0, 0.5, 0.5], ["Br", "4i", 0.2812, 0, 0.5212], ["Br", "8j", 0.1294, 0.2488, 0.7465]], "relaxed_in": "r²SCAN+rVV10", "starting_structure": "a calculated one from the Alexandria database"}, "ground_state": {"method": "r²SCAN+rVV10", "program": "dft", "energy_above_hull_meV_per_atom": 97}, "notes_on_the_results": {"notes": ["By their coarse meshes of k-points, the list's energies can be several meV off.", "This is the lowest state found from seven collinear starts. The list's distances and energies, per Tc, are from rougher runs with fewer k-points, on the structure relaxed from parallel spins. With the full k-points, and relaxed only where that promised a gain, the best other state lies 6.7 meV per Tc higher. The list leaves out further states, from +72 up.", "It isn't a half-metal: the minority spin has a gap of 1.19 eV, but the Fermi level lies 0.17 eV below it."]}}